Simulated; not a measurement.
{"formula": "CeNiV2O8", "space_group": "P-3m1", "property": "band gap", "method": {"name": "HSE06, without phonons or spin–orbit coupling", "program": "dft", "known_error": "In our tests on 44 magnetic insulators of 3d metals, HSE06 missed the measured gap, mostly an edge of absorption, by 0.7 eV on average, and was usually too wide."}, "notes": ["Excitations within a partly filled d shell can absorb light far below this gap.", "The remaining notes are on the crystal's structure and ground state.", "r²SCAN+U can choose the wrong magnetic order, or give one to a crystal that really has none."], "caution": "The crystal's structure or ground state is in some doubt; see the notes after the results.", "values": {"band_gap_eV": 3.08, "gap_type": "direct", "valence_top_at": "A", "conduction_bottom_at": "A", "least_direct_gap_eV": 3.08, "sizes_of_the_largest_moments_within_atomic_spheres_μB": {"Ni": 1.72}}, "structure": {"cell": {"a": 5.734, "c": 5.851}, "sites": [["Ce", "1a", 0, 0, 0], ["Ni", "1b", 0, 0, 0.5], ["V", "2d", "1/3", "2/3", 0.3545], ["O", "2d", "1/3", "2/3", 0.6259], ["O", "6i", 0.1624, 0.8376, 0.2678]], "relaxed_in": "r²SCAN+U (U = 1 eV on Ce, 2.4 eV on Ni and 1 eV on V)", "starting_structure": "a calculated one from the Alexandria database"}, "ground_state": {"method": "r²SCAN+U", "program": "dft", "energy_above_hull_meV_per_atom": 117, "band_gap_eV": 1.7, "magnetic_order": "ferromagnetic", "kind_of_order_is_decided_in_this_method": false}, "notes_on_the_results": {"notes": ["Both edges belong to the majority spin.", "The remaining notes are on the crystal's structure and ground state.", "The magnetic order is undecided, since the lowest states are too close to rank with confidence.", "The gap depends on the order: in r²SCAN+U and on the same k-points, another state, with opposed spins and no net moment, has a gap that is 0.06 eV wider."]}, "run_times": {"this_property": ["HSE06 single point with band energies (12 atoms, 4×4×4 k-mesh, bands at 2 k-points, spin-polarised): 71 s on 16 vCPUs (Intel Xeon)."]}}